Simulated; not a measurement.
{"step": "CH3OH* → CH3* + OH*", "covered_by": "tmm*, 3 in the cell, or 2.9 a nm²", "abbreviations": {"tmm": "trimethylenemethane, C4H6"}, "face": "Ru(0001)", "about": "Part of a network of reactions for the thermal atomic layer deposition of Ru on itself. The slab was cut from the crystal at rev-vdW-DF2's lattice (a = 2.711, c = 4.276 Å), and is 6.4 Å thick, with its lowest 50% of atoms held. In rev-vdW-DF2's tests of this slab with Cl, CO and an adatom, a finer k-mesh than the energies' moved an energy of adsorption by up to 0.01 eV (0.5%), a wider cell (where the site was the same) by 0.01 eV (0.6%), and more held layers by 0.07 eV (3.3%), where the percentages are of those energies' mean size.", "method": "Plane-wave PAW DFT in our DFT code. rev-vdW-DF2 made the structures and vibrations, from starts that learned potentials proposed, and r²SCAN+rVV10, optB88-vdW and RPBE are single points on those structures. optB88-vdW is close kin to rev-vdW-DF2, so their agreement shows little. RPBE has no dispersion, so it binds large fragments too weakly, to the slab and to each other. A star marks what is adsorbed. Energies are electronic, with no zero-point energy unless they say so. PET-MAD ran with D3 dispersion. The slab is Ru64, with its lowest 32 atoms held, in a cell of 1.02 nm² by 25 Å, with a dipole correction. Its k-mesh is 2×2 shifted for structures and 3×3 shifted for energies, which are extrapolated from a Gaussian smearing of 0.2 eV. Each energy had a search for lower electronic states. rev-vdW-DF2's also tested for a magnet, and the other methods have spin only where it found one. In a bond or a structure the slab's atoms are marked (s) and the layer's (l), and z is from the slab's highest atom under the layer alone. Atoms count as bonded within 1.22 times the sum of their covalent radii plus 0.1 Å, and hollows of different stacking aren't told apart. Wavenumbers are with the slab held still, so by the reduced mass the stretch of a bond to one of its atoms is too low, by up to about half where that atom is much the lighter. The layer is held still too, so the stretch of a heavy atom's bond to one of its light atoms can be several times too low. The layer's copies are spectators, and whatever the equation names is added to them. Every structure has that same count, which stay whole on the slab but are arranged anew, and its energy is taken against the layer alone, as its own search arranged it, which needn't be the lowest way. What is added can squeeze the spectators into the rest of a small cell, which can cost more than on a wide face at this coverage. Only a metal atom that is added, bare or in a complex, may bond to spectators, and not if one of its ligands is their like. Any other bond to one counts as another species, and so as another step. Whether such a layer would form, or last at a process's temperature, isn't tested here. Each reactant and product is at its lowest found, in a cell of its own with the whole layer.", "the_layer_alone_in_rev-vdW-DF2": {"copies_by_their_bonds": {"C to 1 Ru (×3)": 2, "C to 1 Ru (×4)": 1}}, "search": "The learned potential PET-MAD began 36 scans and 80 guesses with the bonds half made, tried tops in 64 further arrangements of the spectators, and refined the lowest. DFT tried 2 of its lowest paths, and a lower one may exist. Moves between sites, of the spectators too, are taken to be faster than the step.", "known_errors": ["Against 15 barriers of small molecules on Ru, Rh, Ir and NiAl, derived from measurements (three are those of functionals that match molecular beams, one of them RPBE), the mean absolute error was 0.41 eV (46% of the mean size) in rev-vdW-DF2, 0.50 (55%) in r²SCAN+rVV10, 0.35 (39%) in optB88-vdW and 0.16 (18%) in RPBE. On average rev-vdW-DF2 put the 7 from the gas 0.56 eV (77%) too low, the 5 splittings on the surface 0.29 eV (31%) too low and the 3 recombinations 0.28 eV (22%) too high. In rev-vdW-DF2, 29 differences between them of over 0.2 eV (0.87 on average) were 58% off, and 86% had the right sign. So rev-vdW-DF2 missed our pass mark (0.2 eV and 25%, with differences under 50% off and 85% right in sign). RPBE met it. Trends between faces are barely tested. No measured case had a halogen, a precursor or a large ligand, or was on Mo or a silicide.", "That check is of clean faces. Among spectators only two values were checked, water's binding among O on Ru and CO's barrier to burning among O on Rh (with 0.44 of a layer, against the measured 0.5), and the mean absolute error was 0.18 eV (20% of the mean size) in rev-vdW-DF2, 0.33 (37%) in r²SCAN+rVV10, 0.18 (21%) in optB88-vdW and 0.27 (30%) in RPBE. These are too few for a pass.", "A lower arrangement may exist. A fragment that is no step's reactant has seldom had such a start.", "Of 161 random states and tops on covered faces, a search twice as long from another seed found one lower by over 0.1 eV for 29 (18%), by 1.12 eV at most, and only a higher one for 25. It found one for 1 of the 2 that had none.", "In 14 random cases with no spin in the narrower cells, VASP's r²SCAN+rVV10 gave the saddles' heights over their two ends within 0.008 eV of this program's on average (1.0% of their mean size), and 0.04 eV at worst."], "outcome": "On the lowest proposed path DFT couldn't converge this step's saddle, so the barrier is only an estimate, which may be too high or too low. The top is no stationary point: DFT relaxed it with its reacting coordinates held where PET-MAD's path was highest, and with springs on any other bond within the adsorbate that was about to part. Its distances from the slab were held too, as a first relaxation slid away from that point or was otherwise unsound. ", "top_above_the_reactants_eV": {"clean": {"rev-vdW-DF2": 1.68, "r²SCAN+rVV10": 1.83, "optB88-vdW": 1.67, "RPBE": 1.82}}, "top_above_the_free_molecule_eV": {"clean": {"rev-vdW-DF2": 0.92, "r²SCAN+rVV10": 0.91, "optB88-vdW": 0.88, "RPBE": 1.7}}, "top_above_the_products_eV": {"clean": {"rev-vdW-DF2": 2.64, "r²SCAN+rVV10": 2.95, "optB88-vdW": 2.5, "RPBE": 2.38}}, "reaction_energy_eV": {"covered": {"rev-vdW-DF2": -0.55, "r²SCAN+rVV10": -0.85, "optB88-vdW": -0.37, "RPBE": 0.78, "range": "1.63 eV, 256% of their mean size (0.48 eV without RPBE)", "signs": "differ, but only by RPBE's"}, "clean": {"rev-vdW-DF2": -0.96, "r²SCAN+rVV10": -1.12, "optB88-vdW": -0.83, "RPBE": -0.56}}, "in_rev-vdW-DF2": {"apart": {"CH3OH*": "it lies clear of the slab", "CH3*": "C to 3 Ru", "OH*": "O to 3 Ru"}, "at_the_top": {"bonds_to_the_slab_Å": {"O5–Ru(s)": [2.19]}, "own_bonds_Å": {"C1–H2": 1.09, "C1–H3": 1.09, "C1–H4": 1.1, "O5–H6": 0.99}, "bader_charge_e": -0.16, "bader_charges_e": {"C1": 0.07, "H2": 0.06, "H3": 0.06, "H4": 0.05, "O5": -0.91, "H6": 0.5}, "work_function_eV": {"the_layer_alone": 4.04, "with_it": 3.89}, "wavenumbers_cm-1": "495i 143 162 182 229 313 344 538 706 769 876 1077 1300 1371 2855 3074 3168 3381", "to_the_nearest_spectators_Å": ["O5–H(l) 2.15", "C1–H(l) 2.25", "C1–H(l) 2.39"]}}, "notes": ["CH3OH* is bound differently on the clean face (O to 1 Ru), so the two faces' values are of unlike states."], "run_times": ["a search for a fragment's layers with the learned potential PET-MAD (124 atoms): 1,843 s on 16 vCPUs (AMD EPYC).", "anneals by molecular dynamics, and relaxations with a learned potential, and not DFT (94 atoms): 102 s on one shared H100.", "relaxations with a learned potential, and not DFT (94 atoms): 1 s on one shared H100.", "rev-vdW-DF2 relaxation of a slab in our DFT code, 4 runs (94 atoms): 94 to 155 s each on 16 vCPUs (AMD EPYC).", "rev-vdW-DF2 single point on a slab in our DFT code, with a search for lower electronic states, 3 runs (94 to 100 atoms): 31 to 272 s each on 16 vCPUs (AMD EPYC).", "a search for a fragment's poses with the learned potential PET-MAD (70 atoms): 134 s on 16 vCPUs (AMD EPYC).", "a search for a step's saddles with the learned potential PET-MAD, 2 runs (70 to 100 atoms): 1,470 to 5,653 s each on 16 vCPUs (AMD EPYC, Intel Xeon).", "a search for a fragment's poses among spectators with the learned potential PET-MAD (100 atoms): 346 s on 16 vCPUs (Intel Xeon).", "rev-vdW-DF2 search for a saddle and its ends in our DFT code, with the learned potential PET-MAD choosing the steps (100 atoms): 9,371 s on 16 vCPUs (Intel Xeon).", "r²SCAN+rVV10 single point on a slab in our DFT code, with a search for lower electronic states, 2 runs (94 to 100 atoms): 135 to 277 s each on 16 vCPUs (AMD EPYC, Intel Xeon).", "optB88-vdW single point on a slab in our DFT code, with a search for lower electronic states, 2 runs (94 to 100 atoms): 70 to 91 s each on 16 vCPUs (AMD EPYC, Intel Xeon).", "RPBE single point on a slab in our DFT code, with a search for lower electronic states, 2 runs (94 to 100 atoms): 39 to 68 s each on 16 vCPUs (AMD EPYC, Intel Xeon).", "rev-vdW-DF2 relaxation of a held top in our DFT code, with the learned potential PET-MAD choosing the steps (100 atoms): 213 s on 16 vCPUs (Intel Xeon).", "rev-vdW-DF2 force constants of an adsorbate by finite differences in our DFT code (100 atoms): 527 s on 16 vCPUs (AMD EPYC)."]}